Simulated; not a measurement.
{"formula": "Na3YbTa4O12", "space_group": "Pm", "property": "relaxed structure and formation energy", "method": {"name": "r²SCAN", "program": "dft", "known_error": "On oxides and halides in our tests, it missed measured formation enthalpies by 0.07 eV per atom and volumes by 1% on average. Its competing phases and elements may have used any of our builds. Put on one zero, their energies agreed within 0.13 meV per atom in nine of ten, but about one magnetic run in fifty ended in another state."}, "notes": ["A learned potential took the relaxation's first steps, and DFT finished it. No distortion of lower symmetry was looked for, except any that an order of spins or orbitals brings, so the crystal may be unstable against one.", "The values with spin–orbit coupling rest on a further run, with no atom moved. All the others leave it out.", "The hull is built from a list of measured and predicted phases of these elements, in the same method. Most of those were relaxed by a learned potential and then loosely by DFT, which in a few left the potential's cell as it was.", "In our tests the cohesive energies of 22 transition metals missed by 0.4 eV per atom on average, and a compound carries its elements' errors in proportion.", "The states at the Fermi level are averaged over about 0.1 eV.", "A label such as Na1 counts that element's sites, in the structure's order.", "The formation energy is relative to bcc Na, fcc Yb, bcc Ta and O₂ molecules.", "Our list of phases has no other structure of this formula, so none was compared.", "r²SCAN binds trivalent Yb too weakly, by about 0.6 eV for each Yb atom beyond its usual error, and divalent YbCl₂ by 0.4, in our tests against measurement. It also puts Yb's filled 4f levels too high, which narrows the gap of a compound of divalent Yb or closes it."], "values": {"formation_energy_eV_per_atom": -2.971, "energy_above_hull_meV_per_atom": 7, "cohesive_energy_eV_per_atom": 6.53, "band_gap_eV": 0.0, "states_at_fermi_level_per_eV_per_atom": 0.2, "unenhanced_sommerfeld_coefficient_mJ_per_K2_per_mol_of_atoms": 0.48, "density_g_per_cm3": 8.12, "volume_Å3_per_atom": 11.83, "magnetic_order": "none", "formation_energy_with_spin_orbit_eV_per_atom": -2.969, "band_gap_with_spin_orbit_eV": 0.0, "states_at_fermi_level_with_spin_orbit_per_eV_per_atom": 0.31, "dimensions_of_bonding": 3, "is_polar": true, "nearest_neighbours_Å": {"Ta–O": 1.97, "Na–O": 2.38, "Yb–O": 2.38}, "neighbours": {"Na1": "9 O at 2.39 to 3.00 Å [1 more O at 3.10 Å]", "Na2": "10 O at 2.38 to 3.11 Å [2 more O at 3.32 Å]", "Na3": "10 O (8 at 2.38 to 2.72 and 2 at 3.11 Å) [2 more O at 3.26 Å]", "Yb": "8 O at 2.38 to 2.61 Å [2 more O at 3.14 to 3.17 Å]", "Ta1 and Ta2": "6 O at 1.97 to 2.02 Å [TaO₆ octahedron, angles 86 to 92°]", "O1": "2 Ta at 1.98 Å (156° apart) and 3 Na (1 at 2.38, 1 at 2.61 and 1 at 3.00 Å)", "O2": "2 Ta at 1.98 Å (157° apart) and 4 Na (2 at 2.39 to 2.53 and 2 at 3.08 to 3.10 Å)", "O3 and O6": "2 Ta at 2.00 to 2.02 Å (154 to 155° apart), 1 Yb at 2.38 to 2.55 Å and 2 Na (1 at 2.41 to 2.52 and 1 at 2.80 to 3.11 Å)", "O4": "2 Ta at 2.01 Å (157° apart), 1 Na at 2.38 Å and 1 Yb at 2.46 Å", "O5": "2 Ta at 2.00 and 2.02 Å (152° apart), 1 Yb at 2.41 Å and 2 Na at 2.70 and 2.73 Å", "O7": "2 Ta at 1.97 and 1.98 Å (155° apart) and 3 Na (1 at 2.39, 1 at 2.72 and 1 at 2.73 Å)", "O8": "2 Ta at 1.98 and 2.00 Å (157° apart), 2 Na at 2.42 and 2.76 Å and 1 Yb at 2.61 Å"}, "shortest_distances_of_other_pairs_Å": {"Yb–Ta": 3.19, "Na–Ta": 3.26, "Na–Yb": 3.77, "Na–Na": 3.83, "Ta–Ta": 3.85}, "lowest_mixture_of_other_formulas": [{"formula": "NaTaO3", "space_group": "Pnma", "share_of_atoms": 0.667, "formation_energy_eV_per_atom": -2.898, "structure_is_from": "the Materials Project"}, {"formula": "NaTa3O6", "space_group": "Immm", "share_of_atoms": 0.167, "formation_energy_eV_per_atom": -2.812, "structure_is_from": "our own calculations"}, {"formula": "Yb3TaO6", "space_group": "R-3", "share_of_atoms": 0.167, "formation_energy_eV_per_atom": -3.46, "structure_is_by_analogy": true}], "energy_above_that_mixture_meV_per_atom": 7}, "structure": {"cell": {"a": 5.465, "b": 7.802, "c": 5.551, "beta": 90.29}, "sites": [["Na", "1a", 0, 0, 0], ["Na", "1a", 0.508, 0, 0.5051], ["Na", "1b", 0.4969, 0.5, 0.4442], ["Yb", "1b", 0.0124, 0.5, 0.9253], ["Ta", "2c", 0.5051, 0.2479, 0.977], ["Ta", "2c", 1.0014, 0.2479, 0.4728], ["O", "1a", 0.0751, 0, 0.4646], ["O", "1a", 0.4352, 0, 0.9551], ["O", "1b", 0.5827, 0.5, -0.0022], ["O", "1b", 0.9306, 0.5, 0.4898], ["O", "2c", 0.2072, 0.2904, 0.1825], ["O", "2c", 0.287, 0.2948, 0.694], ["O", "2c", 0.7103, 0.2118, 0.2671], ["O", "2c", 0.7974, 0.222, 0.7696]], "relaxed_in": "r²SCAN", "before_relaxation": {"source": "a guess, made by putting other elements into another crystal's structure, and relaxing or resizing it with learned potentials", "space_group": "Pm", "cell": {"a": 5.51, "b": 7.814, "c": 5.517, "beta": 90.96}, "sites": [["Na", "1a", 0, 0, 0], ["Na", "1a", 0.4937, 0, 0.5119], ["Na", "1b", 0.5048, 0.5, 0.4808], ["Yb", "1b", 0.0032, 0.5, 0.9838], ["Ta", "2c", 0.5018, 0.2484, 0.9984], ["Ta", "2c", 0.9988, 0.2483, 0.4957], ["O", "1a", 0.0622, 0, 0.5257], ["O", "1a", 0.4515, 0, 0.9496], ["O", "1b", 0.5642, 0.5, 0.0457], ["O", "1b", 0.9384, 0.5, 0.4589], ["O", "2c", 0.2051, 0.2666, 0.203], ["O", "2c", 0.2805, 0.3034, 0.7179], ["O", "2c", 0.7097, 0.2043, 0.288], ["O", "2c", 0.7959, 0.2476, 0.7934]]}}, "notes_on_the_results": {"notes": ["Through its 9 O, Na1 shares faces with 2 Na and 2 Ta, edges with 2 Na, 2 Yb and 6 Ta, and corners with 6 Na. Through its 10 O, Na2 shares faces with 2 Na and 4 Ta, edges with 4 Na and 4 Ta, and corners with 4 Na and 4 Yb. Through its 10 O, Na3 shares faces with 1 Yb and 4 Ta, edges with 2 Na, 2 Yb and 4 Ta, and corners with 8 Na and 1 Yb. Through its 8 O, Yb shares faces with 1 Na and 2 Ta, edges with 4 Na and 4 Ta, and corners with 5 Na and 2 Ta. Through its 6 O, Ta1 shares faces with 2 Na, edges with 4 Na and 2 Yb, and corners with 6 Ta (Ta–O–Ta 152 to 157°). Through its 6 O, Ta2 shares faces with 3 Na and 1 Yb, edges with 3 Na, and corners with 1 Yb and 6 Ta (Ta–O–Ta 152 to 157°).", "No lower state came from starting with parallel or opposed spins."]}, "run_times": {"relaxation_and_ground_state": ["The learned potential PET-MAD, first guess at the structure, which DFT may not use (20 atoms): 13 s on 4 vCPUs (AMD EPYC).", "r²SCAN single point, 4 runs (20 atoms): from 12 s (90 k-points, light settings) to 17 s (72 k-points, light settings) on 4 vCPUs (AMD EPYC), summing to 58 s.", "r²SCAN single point, 14 runs: from 6 s (20 atoms, 72 k-points, spin-polarised, light settings) to 2.5 min (40 atoms, 36 k-points, spin-polarised, light settings) on 16 vCPUs, summing to 7.0 min.", "r²SCAN relaxation (20 atoms, 150 k-points, 8 steps): 18 s on 16 vCPUs (AMD EPYC).", "r²SCAN single point with band energies (20 atoms, 200 k-points, bands at 280 k-points): 83 s on 16 vCPUs (Intel Xeon).", "r²SCAN single point with density of states (20 atoms, 72 k-points, 576-point k-mesh for the density of states): 37 s on 16 vCPUs (Intel Xeon).", "r²SCAN+SOC single point with density of states (20 atoms, 72 k-points, 576-point k-mesh for the density of states): 2.2 min on 16 vCPUs (Intel Xeon).", "Together these used 3.1 vCPU-hours."]}}